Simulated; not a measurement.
{"material": "amorphous SiO₂/largely crystalline HfO₂ with an oxide layer of 75% Ti and 25% Ho", "family": "dipole layers between amorphous silica and largely crystalline hafnia", "design": {"dopant": "Ho", "codopant": "Ti", "share": 75}, "added_cations_1e14_per_cm2": {"Ho": 1.81, "Ti": 5.44}, "method": "Learned potentials made this structure. NEP89 quenched the two films, and PET-MAD relaxed them, and then, with every mass set to 25 u, melted the middle of the stack at 5000 K, held it at 3200 K for 4.5 ps, cooled it to 1400 K in 9 ps and then to 100 K, and relaxed it. r²SCAN in our DFT code at 500 eV (PAW, Γ point, dipole correction) then relaxed it for up to 12 steps, towards 0.12 eV/Å. Atoms tagged 0 stayed where the potentials put them, and those tagged 2 moved as one body. The undoped stacks' and crystalline oxides' values were calculated beforehand in our DFT code, with the same PAW files. A threshold shift is the vacuum step of a blank, which is the same stack with a layer of HfO₂, less this stack's. The learned potential is poor for open 4f shells, so it melted Y in place of Ho, and only the DFT relaxation tells the two apart. There Ho is trivalent, with its 4f electrons held in the core, so their levels are left out of the gap.", "check_against_measurements": "This method missed its check: for six elements, differences between mean shifts were 0.32 V off, where 0.25 was allowed and predicting no change gives 0.44. That supports a large change's direction, and not its size. The other quantities are unchecked. No measured shift was compared for Ho. Measured with Ti alone, in other stacks: about +0.25 V for 1 nm of its oxide (Maeng et al., Applied Physics Letters 96, 082905, 2010).", "limits": "There is no silicon channel, gate metal or fixed charge, and the layer was put at the interface by hand. The potentials have no explicit long-range electrostatics. PET-MAD's energies favour large dipoles more than r²SCAN's do, so it probably exaggerates differences between layers. The slab's free faces can set its gap. The melt's height is fixed by an assumed volume for each oxide, which the added thickness mostly repeats.", "note": "This is one small glass. Its step scatters from glass to glass by 0.6 to 1.2 V, depending on the layer, so only the mean of many is a prediction. A state's shares are as our DFT code divides it among the atoms, and another division would give other shares.", "caution": "Some of these results are doubtful; see the notes after them.", "zero_of_the_shifts": "The blank only adds HfO₂ to HfO₂, which should shift nothing, yet its vacuum step lies 0.26 ± 0.05 V from that of the stack with no layer, for an unknown cause. So the zero of these shifts is unsure by about that much, and those from the blank were mostly more negative than the measured ones. This layer's mean shift is negative from the blank and positive from the stack with no layer, so the calculation doesn't show which way it moves a threshold.", "threshold_shift_of_all_cells_V": {"mean": -0.212, "standard_error": 0.063, "cells": 127, "mean_from_the_stack_with_no_layer": 0.057}, "r2SCAN": {"vacuum_step_hafnia_less_silica_eV": -0.74, "slab_gap_eV": 2.936, "highest_filled_state_shares": {"Si": 0.0, "O": 0.93, "Hf": 0.04, "Ti": 0.01, "Ho": 0.01}, "lowest_empty_state_shares": {"Si": 0.01, "O": 0.18, "Hf": 0.0, "Ti": 0.8, "Ho": 0.0}, "threshold_shift_V": -0.786, "largest_force_left_eV_per_angstrom": 0.088, "dopants": {"Ho": {"effective_coordination_number": 4.36, "oxygen_bond_angstrom": 2.174, "share_of_its_oxygens_on_Si": 0.22, "share_of_its_oxygens_on_Hf": 0.56}, "Ti": {"effective_coordination_number": 4.14, "oxygen_bond_angstrom": 1.846, "share_of_its_oxygens_on_Si": 0.35, "share_of_its_oxygens_on_Hf": 0.35}}, "Si_O_Si_bridges": 44, "oxygens_on_one_Si": 8, "O_O_bonds": 0}, "structure_from_the_learned_potentials": {"cell_angstrom": [10.5, 10.5, 29.0], "elements": "Si Si O O Si O Si O Si Si O O O O O O Si O O Si O O Si O O O O O Si O O O O Si O O Si Si O O Si O Si Si O O Si Si O O O O O O Si O O O O O O O Si O O Si O Si Si O O Si O O O Hf Hf O Hf Hf O Hf Hf O O O O O O Hf O O O O O O O O O Hf Hf O O O Hf Hf O O O Hf O O O O Hf O Hf O O Hf Hf O Hf Hf Hf Hf O O O O O Hf O Hf O O O O O Hf O O O Hf O O O O O Ti O O O Ti O O Ti Ho O O Ho O Ti Ti O Ti O", "tags": "10101111000111100010000110110000000110011110001110101001110001100001000111221222111212212211122122212112111212222121112212112121112222112121112211111111111111111111111", "positions_angstrom": [[1.672, 6.197, 13.326], [3.743, 7.962, 6.152], [8.407, 0.259, 17.834], [6.683, 7.696, 8.047], [10.434, 4.943, 10.845], [1.279, 7.954, 9.412], [8.836, 8.482, 12.069], [2.724, 5.632, 9.231], [7.82, 4.75, 7.205], [2.595, 2.684, 7.482], [5.491, 1.182, 6.319], [5.894, 6.361, 13.729], [6.799, 3.148, 11.096], [7.267, 8.897, 12.09], [6.013, 9.692, 10.079], [7.615, 5.301, 8.724], [2.109, 6.927, 8.462], [10.08, 1.79, 8.318], [6.195, 7.008, 10.439], [6.416, 6.373, 8.932], [4.412, 10.348, 8.281], [3.906, 3.559, 7.801], [4.159, 0.345, 6.744], [8.515, 0.842, 14.773], [7.547, 4.322, 13.43], [9.396, 4.462, 7.042], [4.916, 3.227, 12.809], [4.708, 1.433, 10.734], [6.806, 7.455, 6.436], [1.114, 6.364, 7.33], [6.284, 1.548, 8.815], [2.072, 2.208, 8.918], [2.573, 7.153, 5.3], [4.028, 4.717, 8.922], [5.128, 5.672, 8.269], [10.306, 5.955, 9.593], [10.184, 7.57, 9.387], [6.64, 1.864, 7.25], [7.368, 5.939, 6.18], [2.856, 5.21, 13.842], [0.762, 0.051, 12.012], [0.847, 5.497, 12.074], [3.227, 8.936, 12.798], [9.496, 8.738, 6.508], [3.752, 9.564, 5.852], [1.523, 3.654, 6.808], [5.983, 8.497, 11.156], [0.593, 2.06, 9.565], [4.465, 4.073, 10.339], [0.493, 5.216, 5.112], [8.901, 4.79, 11.345], [6.892, 3.44, 6.973], [0.353, 3.468, 10.333], [9.544, 8.254, 8.069], [1.056, 6.641, 5.738], [9.233, 8.06, 10.571], [8.784, 7.205, 13.091], [0.467, 0.834, 10.613], [3.296, 7.754, 7.717], [2.926, 1.389, 6.591], [8.011, 1.134, 6.852], [4.587, 8.584, 11.942], [5.183, 2.923, 11.228], [10.473, 7.84, 5.555], [5.292, 7.533, 5.82], [9.605, 1.288, 6.824], [10.063, 10.273, 6.442], [5.289, 0.487, 9.507], [0.107, 3.94, 6.104], [7.954, 8.522, 5.965], [10.096, 2.412, 5.716], [8.029, 3.639, 12.004], [2.924, 7.488, 18.178], [0.364, 2.231, 20.254], [1.864, 3.947, 22.071], [8.583, 0.446, 23.452], [6.767, 2.153, 18.125], [4.582, 7.452, 21.877], [3.336, 0.448, 23.462], [5.997, 2.198, 22.352], [0.428, 5.441, 16.866], [1.763, 9.17, 18.682], [1.861, 2.086, 18.064], [9.834, 3.951, 21.866], [0.402, 7.627, 18.122], [9.833, 0.449, 21.87], [4.632, 2.202, 23.828], [5.717, 7.387, 18.306], [4.582, 0.452, 21.874], [0.75, 5.698, 22.352], [0.821, 1.096, 13.261], [2.718, 4.045, 18.203], [0.606, 0.375, 18.31], [9.831, 7.45, 21.867], [1.863, 7.45, 22.072], [5.849, 0.338, 18.422], [9.881, 2.201, 23.826], [7.441, 9.199, 23.876], [7.44, 5.694, 23.881], [6.961, 9.081, 18.501], [5.997, 9.198, 22.354], [3.164, 0.049, 17.988], [5.662, 2.206, 20.165], [2.19, 2.199, 23.888], [9.556, 7.476, 19.744], [9.616, 0.536, 19.673], [3.215, 5.706, 20.001], [2.191, 9.199, 23.887], [8.47, 9.271, 19.912], [3.335, 7.449, 23.464], [7.112, 0.448, 22.061], [4.582, 3.956, 21.877], [1.862, 0.449, 22.074], [5.721, 9.115, 20.229], [0.75, 2.198, 22.356], [3.208, 2.086, 19.664], [7.009, 5.776, 18.733], [5.685, 5.698, 20.269], [9.882, 9.195, 23.827], [8.586, 7.445, 23.453], [9.581, 3.881, 19.769], [7.439, 2.196, 23.875], [4.382, 0.406, 19.785], [4.325, 7.434, 19.789], [0.749, 9.198, 22.355], [1.789, 5.819, 18.459], [7.113, 3.949, 22.062], [8.599, 5.95, 15.597], [0.672, 6.654, 14.54], [3.556, 9.644, 14.192], [7.109, 7.446, 22.068], [3.335, 3.948, 23.463], [9.881, 5.696, 23.824], [8.585, 3.946, 23.451], [0.46, 5.62, 20.0], [0.464, 9.154, 20.248], [4.632, 5.699, 23.838], [9.795, 8.765, 15.89], [2.189, 5.699, 23.883], [4.287, 3.909, 19.712], [8.591, 4.646, 18.107], [8.394, 5.75, 20.236], [4.634, 9.201, 23.833], [5.995, 5.696, 22.36], [9.96, 9.604, 12.426], [6.994, 9.182, 16.354], [5.64, 1.616, 16.304], [2.196, 9.844, 11.884], [5.832, 4.003, 18.311], [8.499, 10.02, 16.122], [0.052, 3.138, 17.914], [2.388, 1.885, 16.241], [10.082, 3.284, 14.948], [10.162, 6.952, 16.006], [3.175, 9.181, 20.129], [7.944, 2.906, 16.549], [9.83, 1.848, 13.944], [3.863, 0.441, 15.926], [2.413, 7.531, 12.835], [8.224, 7.393, 18.211], [6.704, 2.597, 14.838], [8.349, 2.229, 19.533], [9.571, 3.985, 16.634], [7.651, 6.113, 13.987], [5.251, 4.222, 15.274], [4.659, 4.872, 13.833], [8.842, 2.337, 12.488]]}, "structure_after_r2SCAN": {"cell_angstrom": [10.5, 10.5, 29.0], "elements": "Si Si O O Si O Si O Si Si O O O O O O Si O O Si O O Si O O O O O Si O O O O Si O O Si Si O O Si O Si Si O O Si Si O O O O O O Si O O O O O O O Si O O Si O Si Si O O Si O O O Hf Hf O Hf Hf O Hf Hf O O O O O O Hf O O O O O O O O O Hf Hf O O O Hf Hf O O O Hf O O O O Hf O Hf O O Hf Hf O Hf Hf Hf Hf O O O O O Hf O Hf O O O O O Hf O O O Hf O O O O O Ti O O O Ti O O Ti Ho O O Ho O Ti Ti O Ti O", "tags": "10101111000111100010000110110000000110011110001110101001110001100001000111221222111212212211122122212112111212222121112212112121112222112121112211111111111111111111111", "positions_angstrom": [[1.614, 5.979, 13.344], [3.743, 7.962, 6.152], [7.73, -0.374, 17.67], [6.683, 7.696, 8.047], [10.347, 4.821, 10.879], [1.241, 7.897, 9.427], [8.759, 8.391, 12.059], [2.721, 5.629, 9.213], [7.82, 4.75, 7.205], [2.595, 2.684, 7.482], [5.491, 1.182, 6.319], [5.835, 6.083, 13.548], [6.689, 3.07, 10.961], [7.194, 8.828, 12.129], [6.014, 9.675, 10.095], [7.615, 5.301, 8.724], [2.109, 6.927, 8.462], [10.08, 1.79, 8.318], [6.201, 6.978, 10.436], [6.416, 6.373, 8.932], [4.412, 10.348, 8.281], [3.906, 3.559, 7.801], [4.159, 0.345, 6.744], [8.069, 0.274, 14.548], [7.408, 3.928, 13.361], [9.396, 4.462, 7.042], [4.828, 3.06, 12.766], [4.618, 1.375, 10.678], [6.806, 7.455, 6.436], [1.114, 6.364, 7.33], [6.284, 1.548, 8.815], [2.072, 2.208, 8.918], [2.573, 7.153, 5.3], [4.028, 4.717, 8.922], [5.128, 5.672, 8.269], [10.218, 5.91, 9.682], [10.142, 7.523, 9.396], [6.64, 1.864, 7.25], [7.368, 5.939, 6.18], [2.794, 5.011, 13.891], [0.725, -0.061, 11.961], [0.759, 5.287, 12.126], [3.123, 8.674, 12.712], [9.496, 8.738, 6.508], [3.752, 9.564, 5.852], [1.523, 3.654, 6.808], [5.941, 8.455, 11.148], [0.602, 1.994, 9.562], [4.388, 4.054, 10.345], [0.493, 5.216, 5.112], [8.828, 4.566, 11.408], [6.892, 3.44, 6.973], [0.303, 3.377, 10.33], [9.544, 8.254, 8.069], [1.056, 6.641, 5.738], [9.177, 8.087, 10.536], [8.749, 7.043, 12.967], [0.504, 0.711, 10.541], [3.296, 7.754, 7.717], [2.926, 1.389, 6.591], [8.011, 1.134, 6.852], [4.502, 8.469, 11.851], [5.092, 2.858, 11.177], [10.473, 7.84, 5.555], [5.292, 7.533, 5.82], [9.605, 1.288, 6.824], [10.063, 10.273, 6.442], [5.296, 0.463, 9.496], [0.107, 3.94, 6.104], [7.954, 8.522, 5.965], [10.096, 2.412, 5.716], [7.936, 3.34, 11.931], [2.301, 6.726, 18.008], [-0.256, 1.475, 20.072], [1.216, 3.177, 21.871], [7.935, -0.324, 23.253], [6.208, 1.387, 17.899], [3.934, 6.682, 21.678], [2.688, -0.322, 23.263], [5.349, 1.428, 22.152], [0.013, 4.759, 16.575], [1.147, 8.423, 18.518], [1.327, 1.303, 17.901], [9.186, 3.18, 21.667], [-0.217, 6.888, 17.887], [9.185, -0.321, 21.671], [3.984, 1.431, 23.629], [5.098, 6.646, 18.092], [3.934, -0.318, 21.675], [0.102, 4.928, 22.153], [0.709, 0.99, 13.187], [2.205, 3.282, 18.032], [-0.028, -0.361, 18.124], [9.183, 6.679, 21.668], [1.215, 6.68, 21.873], [5.091, -0.426, 18.011], [9.233, 1.431, 23.627], [6.793, 8.429, 23.677], [6.792, 4.924, 23.682], [6.357, 8.345, 18.25], [5.349, 8.428, 22.155], [2.509, -0.686, 17.882], [5.08, 1.374, 19.934], [1.542, 1.428, 23.688], [8.92, 6.72, 19.543], [8.994, -0.177, 19.482], [2.617, 4.945, 19.823], [1.543, 8.429, 23.687], [7.847, 8.547, 19.673], [2.687, 6.678, 23.265], [6.464, -0.322, 21.861], [3.934, 3.186, 21.677], [1.214, -0.322, 21.875], [5.116, 8.408, 19.987], [0.102, 1.428, 22.156], [2.615, 1.336, 19.522], [6.399, 5.032, 18.515], [5.071, 4.95, 20.057], [9.234, 8.424, 23.627], [7.938, 6.674, 23.254], [8.992, 3.162, 19.582], [6.791, 1.426, 23.676], [3.774, -0.368, 19.587], [3.711, 6.676, 19.589], [0.101, 8.427, 22.156], [1.232, 5.021, 18.278], [6.465, 3.178, 21.862], [8.326, 5.589, 15.352], [0.625, 6.44, 14.565], [3.421, 9.249, 14.156], [6.461, 6.676, 21.869], [2.687, 3.178, 23.264], [9.233, 4.925, 23.624], [7.937, 3.175, 23.252], [-0.144, 4.891, 19.793], [-0.17, 8.368, 20.046], [3.984, 4.929, 23.639], [9.298, 8.261, 15.811], [1.541, 4.929, 23.684], [3.716, 3.149, 19.518], [8.146, 4.096, 17.88], [7.753, 4.993, 20.046], [3.986, 8.431, 23.633], [5.347, 4.926, 22.16], [9.847, 9.572, 12.436], [6.473, 8.537, 16.102], [5.254, 1.124, 16.023], [2.098, 9.633, 11.856], [5.305, 3.242, 18.151], [7.946, 9.458, 15.917], [-0.428, 2.479, 17.772], [2.031, 1.16, 16.151], [9.49, 2.661, 14.77], [9.884, 6.478, 15.905], [2.551, 8.406, 19.965], [7.517, 2.241, 16.484], [9.476, 1.248, 13.739], [3.614, -0.224, 15.993], [2.346, 7.257, 12.707], [7.581, 6.679, 18.032], [6.429, 2.168, 14.687], [7.764, 1.551, 19.333], [9.14, 3.364, 16.508], [7.592, 5.789, 13.708], [5.234, 3.966, 15.251], [4.602, 4.659, 13.838], [8.634, 1.925, 12.247]]}, "notes_on_the_results": {"known_limit": "Where our DFT code holds a lanthanide's 4f shell in the core, it uses pslibrary's PAW files with an added f projector. That projector was set by agreement with VASP, so a repeat in VASP isn't wholly independent. "}, "run_times": ["melt and quench of 2 cells with the learned potential PET-MAD, 64 runs (167 atoms): 1,998 to 6,622 s each on 4 vCPUs (AMD EPYC, Intel Xeon).", "r²SCAN relaxation in our DFT code, 128 runs (167 atoms): 124 to 1,223 s each on 16 vCPUs (AMD EPYC, Intel Xeon).", "HSE06 single point in our DFT code, 4 runs (167 atoms): 518 to 1,206 s each on 16 vCPUs (AMD EPYC, Intel Xeon)."]}